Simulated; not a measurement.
{"formula": "Gd3NbO7", "space_group": "Cmcm", "property": "infrared spectrum", "method": {"name": "PBEsol, from the harmonic vibrations at Γ and the Born charges", "program": "dft", "known_error": "In our tests of r²SCAN on 200 measured infrared and Raman lines of 41 crystals, half of the frequencies were within 1.6% and nine in ten within 7%, soft ones worst, but no intensity was compared with a measurement; none of those tests was in PBEsol."}, "notes": ["By symmetry, the optical modes are 8Ag + 8B1g + 4B2g + 7B3g, seen in Raman spectra alone; 10B1u + 11B2u + 9B3u, seen in infrared spectra alone; and 6Au, seen in neither.", "The magnetic order has less symmetry than the atoms, and the modes are averaged over its domains, so any splitting that it causes is left out.", "The lines are at their harmonic, transverse frequencies, and a negative one is imaginary. Stability away from Γ wasn't calculated. Only some are described one by one, mostly the strongest. Intensities are areas, averaged over directions and for a mole of the formula as it's written. A relative one has the largest as 100, and is null where symmetry forbids the line. Brackets give the direction of the field that is absorbed. Only the main shares of the kinetic energy are given. A line with no motion named may still stretch bonds.", "The remaining notes are on the crystal's structure and ground state.", "In a wide-gap oxide of Ti, V, Nb, Ta, Mo or W, the gap in r²SCAN is typically 0 to 15% below the measured edge of absorption, by our tests.", "r²SCAN can choose the wrong magnetic order, or give one to a crystal that really has none."], "caution": "Some of these results are doubtful; see the notes after them.", "values": {"infrared_active_lines": 30, "strongest_line_cm-1": null, "as_calculated_for_the_unstable_structure": {"strongest_line_cm-1": 233, "its_intensity_km_per_mol": 2391, "total_intensity_km_per_mol": 14145, "highest_polar_longitudinal_frequency_cm-1": 687, "lines": [{"frequency_cm-1": -58, "symmetry": "Au", "relative_intensity": null, "raman_active": false, "kinetic_energy": "Gd 88%"}, {"frequency_cm-1": -40, "symmetry": "B3u (∥ a)", "relative_intensity": 28, "raman_active": false, "kinetic_energy": "Gd 77%, O 22%"}, {"frequency_cm-1": 202, "symmetry": "B1u (∥ c)", "relative_intensity": 25, "raman_active": false, "kinetic_energy": "Nb 59%, O 39%"}, {"frequency_cm-1": 233, "symmetry": "B1u (∥ c)", "relative_intensity": 100, "raman_active": false, "kinetic_energy": "O 82%, Gd 17%"}, {"frequency_cm-1": 252, "symmetry": "B2u (∥ b)", "relative_intensity": 31, "raman_active": false, "kinetic_energy": "Nb 65%, O 24%"}, {"frequency_cm-1": 285, "symmetry": "B2u (∥ b)", "relative_intensity": 41, "raman_active": false, "kinetic_energy": "O 76%"}, {"frequency_cm-1": 347, "symmetry": "B3u (∥ a)", "relative_intensity": 97, "raman_active": false, "kinetic_energy": "O 67%, Nb 27%"}, {"frequency_cm-1": 394, "symmetry": "B2u (∥ b)", "relative_intensity": 51, "raman_active": false, "kinetic_energy": "Nb 51%, O 45%", "motion": "stretches Nb–O"}, {"frequency_cm-1": 460, "symmetry": "B1u (∥ c)", "relative_intensity": 25, "raman_active": false, "kinetic_energy": "O 90%", "motion": "stretches Nb–O"}, {"frequency_cm-1": 821, "symmetry": "B3g", "relative_intensity": null, "raman_active": true, "kinetic_energy": "O 100%", "motion": "stretches Nb–O"}], "all_absorbing_lines_cm-1": [-40, 70, 80, 80, 82, 121, 150, 151, 165, 174, 198, 202, 233, 236, 249, 252, 285, 286, 303, 320, 347, 357, 394, 442, 453, 460, 468, 558, 585, 612], "their_relative_intensities": [28, 1, 0, 11, 11, 1, 5, 19, 17, 1, 24, 25, 100, 0, 3, 31, 41, 0, 10, 4, 97, 2, 51, 7, 8, 25, 14, 22, 18, 18]}}, "structure": {"cell": {"a": 7.479, "b": 10.617, "c": 7.563}, "sites": [["Gd", "4a", 0, 0, 0], ["Gd", "8g", 0.2325, 0.2678, 0.25], ["Nb", "4b", 0, 0.5, 0], ["O", "4c", 0, 0.1365, 0.25], ["O", "4c", 0, 0.4361, 0.25], ["O", "4c", 0, 0.871, 0.25], ["O", "16h", 0.1952, 0.3765, 0.5315]], "relaxed_in": "r²SCAN", "starting_structure": "a calculated one from the Materials Project"}, "ground_state": {"method": "r²SCAN", "program": "dft", "energy_above_hull_meV_per_atom": 0, "magnetic_order": "antiferromagnetic", "kind_of_order_is_decided_in_this_method": false}, "notes_on_the_results": {"notes": ["Perturbation theory here doesn't take r²SCAN with spin, so the crystal was relaxed again in PBEsol. These results are for that crystal, and the structure that is given is the one from which it began. The new cell is 2.0% smaller, and its gap on the k-mesh is 2.71 eV.", "The second strongest line, at 347 cm⁻¹, is 97% as strong as the strongest, so a small error could make them change places. No line or strength counts as a value, since the structure is unstable.", "The Born charges, as means over directions and each element's atoms, are 4.14 for Gd, 7.31 for Nb and −2.82 for O.", "An imaginary frequency means that in PBEsol the crystal would distort along that vibration. Moving the atoms along the vibration at 58i cm⁻¹ would lower the space group to C222_1.", "The remaining notes are on the crystal's structure and ground state.", "The magnetic order is undecided, since the lowest states are too close to rank with confidence.", "The gap depends on the order: in r²SCAN and on the same k-points, another state, with a net moment of 7.0 μB per formula unit, has a gap that is 0.19 eV narrower."]}, "run_times": {"this_property": ["PBEsol single point (22 atoms, 36 k-points, spin-polarised): 38 s on 4 vCPUs (AMD EPYC).", "PBEsol single point (22 atoms, 128 k-points, spin-polarised): 87 s on 16 vCPUs (Intel Xeon).", "PBEsol relaxation (22 atoms, 36 k-points, spin-polarised, 6 steps): 3.0 min on 16 vCPUs (Intel Xeon).", "PBEsol single point with band energies, 2 runs (22 atoms, 128 k-points, spin-polarised): 2.0 min (bands at 10 k-points) and 2.6 min (bands at 74 k-points) on 16 vCPUs (Intel Xeon).", "PBEsol DFPT Γ-point phonons, permittivity and Born charges with their ground state (22 atoms, 60 k-points, 160-point k-mesh for the field's response in a reduced basis, spin-polarised): 39 min on 16 vCPUs (Intel Xeon).", "Together these used 13 vCPU-hours."]}}